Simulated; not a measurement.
{"formula": "Cu3NbTe4", "space_group": "P-43m", "property": "point defect", "of": {"defect": "I on Te's site"}, "method": {"name": "HSE06 supercell at one k-point, with the atoms held where r²SCAN+rVV10 left them after a search in PBEsol, and corrected for its size", "program": "VASP 6.6.1, with our DFT code for the band gap and the permittivities, and pydefect 0.10.1 for the correction", "known_error": "Twenty donors' levels were 0.13 eV from measured ones on average, but the eight deeper than 0.1 eV were 0.3 off and the worst 1.2."}, "notes": ["Charges from +1 to −1 were calculated, in a supercell of 48 atoms whose images lie 10.2 Å apart. There, at one mean-value k-point, away from Γ, VASP relaxed eleven defect structures with PBEsol, and then, with r²SCAN+rVV10, the best at each charge that the defect held. A relaxation stops, often at its first step in the second functional, once it is predicted to gain under 4 meV more in the first or 8 meV in the second, and that gain is counted. One that runs out of steps may have up to 50 meV left. The size correction (after Kumagai and Oba) uses a static permittivity of 9.8.", "Each charge's spin was chosen at a k-point that splits degenerate levels, and in PBEsol unless another came close there, so a higher one may be the true one. Only the nearest neighbours are listed, so longer bonds may be left out.", "The remaining notes are on the crystal's structure and ground state.", "r²SCAN+rVV10 puts Cu's and Ag's filled d levels too high, so such a compound's gap is typically 0.6 to 1.1 eV too narrow, and can close."], "caution": "Some of these results are doubtful; see the notes after them.", "values": {"host_band_gap_eV": 1.52, "stable_charges": [1, 0, -1], "further_charges_may_be_stable": true, "transition_levels": [{"charges": "+1/0", "above_valence_band_eV": 0.97, "below_conduction_band_eV": 0.55}, {"charges": "0/-1", "above_valence_band_eV": 1.48, "below_conduction_band_eV": 0.04}]}, "structure": {"cell": {"a": 5.906}, "sites": [["Cu", "3c", 0, 0.5, 0.5], ["Nb", "1b", 0.5, 0.5, 0.5], ["Te", "4e", 0.2408, 0.2408, 0.2408]], "relaxed_in": "r²SCAN+rVV10", "starting_structure": "a calculated one from the Materials Project"}, "ground_state": {"method": "r²SCAN+rVV10", "program": "our DFT code", "energy_above_hull_meV_per_atom": 0, "magnetic_order": "none"}, "notes_on_the_results": {"notes": ["VASP then ran HSE06 on four of the defect's structures and on the perfect cell, with the atoms held. Those are the states that were stable in r²SCAN or might become so, and the hybrid hasn't tested any other charge. The valence-band top is the perfect cell's highest level, moved by r²SCAN's step from its k-point to the true top, and the gap of 1.5 eV is HSE06's by our DFT code. These values leave out spin–orbit coupling, which narrows the ground state's gap by 0.08 eV.", "As the Fermi level rises through the gap, the defect's charge goes from +1 to 0, then −1. (+1/0) lies 0.97 eV above the valence-band top and 0.55 eV below the conduction-band bottom. (0/−1) lies 1.48 eV above the valence-band top and 0.04 eV below the conduction-band bottom.", "Counting from the valence-band top, the study from r²SCAN+rVV10's energies, in the same gap, has (+1/0) at 1.07 eV.", "At a charge of +1, it has 3 Cu at 2.69 Å and 1 Nb at 2.70 Å, where Te had 3 Cu at 2.59 Å and 1 Nb at 2.65 Å. At a charge of 0, with one unpaired electron and 77% of the atoms' spin on one Nb, it has 3 Cu at 2.70 to 2.78 Å and 1 Nb at 2.76 Å, where Te had 3 Cu at 2.59 Å and 1 Nb at 2.65 Å. At a charge of −1, with two unpaired electrons and 71% of the atoms' spin on one Nb, it has 3 Cu at 2.74 Å and 1 Nb at 2.78 Å, where Te had 3 Cu at 2.59 Å and 1 Nb at 2.65 Å.", "At a charge of −1 the extra electrons spread widely from each of the search's usual starting structures that settled in PBEsol, whose conduction band lies too low. So four distorted starting structures were relaxed again at a k-point where that band lies 0.18 eV higher. None gave a settled structure with those electrons localised in the gap. A DX centre isn't ruled out.", "The level (0/−1) lies so near the conduction-band bottom that the charge −1 may not be stable."]}, "run_times": {"this_property": ["Our DFT code, r²SCAN single point, 2 runs (8 atoms): 13 s (256 k-points) and 15 s (54 k-points) on 4 vCPUs.", "Our DFT code, r²SCAN single point with band energies, 3 runs (8 atoms): from 7 s (54 k-points, bands at 19 k-points) to 11 s (5×5×5 k-mesh, bands at 4 k-points) on 4 vCPUs (Intel Xeon), summing to 26 s.", "Our DFT code, HSE06 single point with band energies (8 atoms, 5×5×5 k-mesh, bands at 5 k-points): 77 s on 16 vCPUs (AMD EPYC).", "Our DFT code, r²SCAN DFPT Γ-point phonons, permittivity and Born charges with their ground state (8 atoms, 5×5×5 k-mesh, further k-points of its own for the field's response): 90 s on 16 vCPUs (AMD EPYC).", "pydefect, finite-size charge corrections, 16 runs: 2 to 3 s each on 4 vCPUs (AMD EPYC), summing to 42 s.", "Its runs, timed or not, include those on the perfect crystal, and the semilocal search for the defect's structures."]}}